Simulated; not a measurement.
{"formula": "ScPt2Ga", "space_group": "P6_3/mmc", "property": "Bader charges", "method": {"name": "r²SCAN, with Bader's analysis of the density", "program": "our DFT code", "known_error": "In our tests on over 100 crystals, our DFT code's and VASP's mean charges of an element differed by 0.01 e in the median, and by about 0.3 e at most, in perchlorates, where our DFT code's match a calculation with all the electrons."}, "notes": ["A Bader charge is not an oxidation state: in a salt it's usually smaller, and in an alloy it also counts how the atoms share the space.", "Our own script averages the atoms' charges, and gives any maximum of the density on a bond between two like atoms of a non-metal or metalloid to those atoms.", "Electrons between the atoms, as in an electride, count as an atom's unless the density has a maximum there.", "The values leave out spin–orbit coupling."], "values": {"mean_charges_e": {"Sc": 1.73, "Pt": -1.18, "Ga": 0.64}, "mean_basin_volumes_Å3": {"Sc": 10.4, "Pt": 22.3, "Ga": 13.2}}, "structure": {"cell": {"a": 4.263, "c": 8.672}, "sites": [["Sc", "2c", "1/3", "2/3", 0.25], ["Pt", "4f", "1/3", "2/3", 0.5893], ["Ga", "2a", 0, 0, 0]], "relaxed_in": "r²SCAN", "starting_structure": "a calculated one from the Open Quantum Materials Database"}, "ground_state": {"method": "r²SCAN", "program": "our DFT code", "energy_above_hull_meV_per_atom": 7, "magnetic_order": "none"}, "run_times": {"this_property": ["Our DFT code, r²SCAN single point with Bader charges (8 atoms, 864 k-points): 18 s on 4 vCPUs (AMD EPYC)."]}}